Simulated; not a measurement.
{"formula": "La21Fe8C12Bi7", "space_group": "Fm-3m", "property": "magnetic moments under pressure", "method": {"name": "r²SCAN, from cells of slightly less and more volume with the shape and atoms relaxed, at 0 K", "program": "dft", "known_error": "In our tests of r²SCAN on three strongly magnetic metals, the net moment's fall with pressure was within 12% of the measured one in two of them, but three times too small in YFe₂, and in 29 crystals whose d ln m/d ln V was 1 or more, another meta-GGA found no magnetic order in half, and typically differed by a factor of two in the rest."}, "notes": ["The values leave out spin–orbit coupling.", "The remaining notes are on the crystal's structure and ground state.", "r²SCAN can give a metal moments that are too large, or that the real one lacks, and can choose the wrong order."], "caution": "The crystal's structure or ground state is in some doubt; see the notes after the results.", "structure": {"cell": {"a": 16.647}, "sites": [["La", "4a", 0, 0, 0], ["La", "32f", 0.1389, 0.1389, 0.1389], ["La", "48i", 0.5, 0.1716, 0.1716], ["Fe", "32f", 0.3052, 0.3052, 0.3052], ["C", "48g", 0.1068, 0.25, 0.25], ["Bi", "4b", 0.5, 0.5, 0.5], ["Bi", "24e", 0.207, 0, 0]], "relaxed_in": "r²SCAN", "starting_structure": "a measured one from the Crystallography Open Database"}, "values": {"log_moment_slope_with_log_volume": 1.29, "hydrostatic_bulk_modulus_GPa": 61.3}, "ground_state": {"method": "r²SCAN", "program": "dft", "energy_above_hull_meV_per_atom": 0, "magnetic_order": "antiferromagnetic"}, "notes_on_the_results": {"notes": ["With 2% less and more volume (steps of 0.02 in ln V), and the shape and atoms relaxed, in the same magnetic order, the pressure changes by +1.28 and −1.18 GPa, which is a bulk modulus of 61.3 GPa.", "The integral of the spin density's size, which is 0.48 μB per atom, changes by −2.64% when squeezed and by +2.53% when stretched, so d ln m/d ln V is 1.29.", "The remaining notes are on the crystal's structure and ground state.", "In its magnetic order, a distortion shifts atoms by up to 0.02 Å, which is averaged out in the structure that is given."]}, "run_times": {"this_property": ["r²SCAN relaxation in a fixed cell, 5 runs (96 atoms, 36 k-points, spin-polarised): from 3.9 min (1 step) to 8.9 min (5 steps) on 16 vCPUs (AMD EPYC), summing to 37 min."]}}